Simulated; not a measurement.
{"film": "amorphous Ga₂O₃", "defect": "two H in an oxygen vacancy", "method": "Plane-wave PAW DFT in VASP 6.6.1, with the potentials In_d, Ga_d_GW, Zn, O and H, at 450 eV, in a periodic amorphous cell of about 72 metal atoms, made self-consistent at the one k-point (¼, ¼, ¼). Each run begins with a rough one in PBEsol, which in a charged cell gives a BRMIX warning, as it starts from neutral atoms. Every run is a single point at a structure that r²SCAN relaxed in our DFT code, in a cell that a learned potential had quenched. A defect's structure is a minimum from a search about one site. It needn't be the lowest there, nor its charge the stable one. The cell has one defect for about 100 O, and a uniform background cancels any charge. Its O are matched to the perfect film's by the least movement, which also names any vacant site, and a distance from the defect is from the nearest of that site and its H. r²SCAN and LAK are meta-GGAs, and HSE06 is a screened hybrid. A shift is a core electron's binding energy, as XPS sees it, less its element's mean in the perfect cell. An initial-state shift has no hole, and is that of the depth of r²SCAN's 1s level, for the metals too. A shift with the hole comes from the cost in total energy of taking an electron from one atom's O 1s, In 3d, Ga 2p or Zn 2p shell and out of the cell, while the valence electrons relax, without spin, and the atoms and the other core electrons are held. That cost less the 1s level's depth is set against its mean over eight O, or two atoms of that metal, drawn at random from the perfect cell, and the difference is added to the initial-state shift. A defect's cell is aligned with the perfect one on the levels of the half of the atoms that lie furthest from the defect. The atoms described are any hydroxyl's O, the nearest metal to any H on metal and, where electrons are trapped, the nearby metal or pair of metals whose spheres gain most s electrons in r²SCAN. Beside an H, those must also match the metals that hold the electrons in our DFT code. If that leaves no O or no metal, the most changed one is added, which is that within 4 Å whose 1s level the defect moves most, up or down. In, Ga and Zn count as bonded to O within 2.65, 2.35 and 2.5 Å, and to H within 2.45, 2.2 and 2.25, and H to O within 1.3.", "film's_making": "The film is modelled by 8 cubic, periodic and stoichiometric cells of 180 atoms, with no surface and no hydrogen of their own. A learned potential cooled each from a melt, at 10 K/ps from 1,900 to 700 K, at no pressure. r²SCAN relaxed the cells to zero pressure, though a cube keeps a shear stress of about 1 GPa, and aged them: it put a vacancy (neutral, and +2) or a proton at each O, or a hydride beside each metal atom, relaxed, undid that and relaxed again, and kept any form that was over 0.04 eV lower with no O–O or metal–metal bond. A wider search can still find lower ones. A sputtered or ALD film isn't made so, and its structure may differ.", "known_errors": "An initial-state shift can have the wrong sign beside a defect: in our first 450 or so defects, r²SCAN's hole added 0.4 to 1.0 eV at a hydroxyl, and took 0.3 to 1.0 eV from a metal with trapped electrons, 0.2 ± 0.1 from a hydride's metal and 0.1 ± 0.2 from an O beside a vacancy. Beside a charged defect that was alone, with no free carriers, the shifts would be roughly 0.2 eV higher for each positive charge and lower for each negative one, which can be 100% of them, and that isn't added. The few drawn atoms leave the zero of the shifts with a hole unsure by about 0.04 eV, or 8% of a shift of 0.5 eV. In five defects' cells, a cutoff of 600 eV or four k-points moved r²SCAN's shifts by at most 0.01 eV, or 2% of their mean size. Between gases, such shifts were within about 5% of those of PySCF with all electrons, though each metal had only two or three gases. No larger cell was tried, and no second code has repeated a film.", "lab_check": "Against hydroxyls' measured O 1s shifts in eight crystalline hydroxides and oxyhydroxides, r²SCAN's were 14% (0.16 eV) off on average, mostly too small, which passes our bar of 25%. LAK's and HSE06's were 12% off. In amorphous InGaZnO₄, ZnGa₂O₄ and ZnAl₂O₄, seven separations of O 1s from a metal's line, less the same in that metal's own oxide, were 92% (0.23 eV) off in r²SCAN, which misses that bar, though the sources themselves scatter by 0.1 to 0.3 eV. The shifts of metal–metal bonds in GaSe and InSe had the right sign and were 33% too small, but are too few for a test. No shift at a vacancy or a hydride was checked.", "series": "XPS shifts: pairs of H in oxygen vacancies in amorphous Ga₂O₃", "cell": {"name": "cell 2, site 148", "atoms_with_no_defect": "Ga72 O108", "side_Å": 12.88, "film's_density_g/cm³": 5.26}, "charge": "+2", "hydrogen_is": "one H on metal and a hydroxyl", "metals_about_the_vacant_site_in_the_perfect_film": "Ga3", "atoms_within_4_Å_of_the_defect_or_described_below,_by_their_numbers_in_this_cell,_xyz_in_Å": "the vacant site: 0.08 -0.04 -0.16; H 179: 0.00 0.00 0.00; H 180: -2.89 -1.66 1.13; O 131: -2.28 -1.06 1.60; Ga 19: -0.10 1.70 -0.07; O 97: -3.82 -2.22 -0.23; Ga 39: -0.40 -1.12 1.37; Ga 20: 2.04 0.08 -1.50; O 113: -0.91 -2.86 0.38; Ga 58: -2.90 0.70 1.74; Ga 2: -2.23 -2.99 -0.94; O 150: 1.63 1.82 -1.00; O 145: -4.55 0.40 1.01; O 73: -0.63 0.42 2.54; O 157: 1.54 -1.85 -1.43; O 105: -2.03 1.73 0.50; O 148: 1.30 -1.66 1.75; O 156: -2.37 -3.80 2.84; Ga 55: -4.85 -0.60 -0.58; O 143: -0.86 2.17 -1.77; O 93: 0.79 0.09 -2.99; O 158: -4.41 -1.88 3.62; Ga 13: -5.12 -3.50 0.25; Ga 14: 0.19 -1.77 -2.69; O 124: 0.35 2.78 1.36; Ga 11: -0.98 -4.20 1.68; Ga 57: -3.02 -2.85 4.25; O 109: 3.41 -0.25 -0.33; O 95: 2.26 0.87 2.36; Ga 0: 0.74 1.73 2.89; Ga 24: 3.08 -0.66 1.48; Ga 35: -2.72 1.94 -1.17; O 77: -3.14 0.91 3.56; O 144: -1.57 -2.17 -2.48; O 86: -3.74 0.54 -1.63; O 168: -6.41 -2.79 1.29; O 135: -1.64 -1.53 4.65; Ga 37: -3.53 -5.20 2.36; Ga 17: -4.56 -0.18 4.22; O 154: -4.63 -5.12 0.93; O 171: -2.64 -4.73 -1.31; Ga 23: 0.06 1.92 -3.59", "atoms": [{"line": "O 1s of atom 131", "is": "a hydroxyl's O", "neighbours_(and_how_many_O_each_metal_has)": "Ga at 1.87 Å (4 O), Ga at 1.89 Å (4 O); H at 0.975 Å", "from_the_defect_Å": 0.98, "in_the_perfect_film": "Ga at 1.87 Å (4 O), Ga at 1.88 Å (5 O), Ga at 1.88 Å (4 O)", "moved_from_there_Å": 0.16, "initial-state_shift_in_r²SCAN_eV": 0.49, "of_which_the_change_from_the_perfect_film_eV": 0.66, "shift_with_the_hole_eV": {"r²SCAN": 1.09, "LAK": 1.18, "HSE06": 1.1}}, {"line": "Ga 2p of atom 19", "is": "the nearest metal to an H on metal", "neighbours": "O at 1.84, 1.91, 1.97 and 2.01 Å; H at 1.71 Å; nearest metal Ga at 2.85 Å", "from_the_defect_Å": 1.71, "in_the_perfect_film": "O at 1.83, 1.86, 1.94, 1.99 and 2.02 Å; nearest metal Ga at 2.80 Å", "moved_from_there_Å": 0.11, "initial-state_shift_in_r²SCAN_eV": 0.69, "of_which_the_change_from_the_perfect_film_eV": 0.62, "shift_with_the_hole_eV": {"r²SCAN": 0.49, "LAK": 0.51, "HSE06": 0.52}}], "other_atoms_within_4_Å": {"columns": "the atom (and its neighbours), its distance from the defect in Å, its initial-state shift in r²SCAN, and the change in that from the perfect film, in eV", "rows": ["O 97 (Ga3) 1.74 0.93 0.50", "Ga 39 (4 O and 1 H, was 5 O) 1.82 0.60 0.68", "Ga 20 (4 O, was 5 O) 2.38 1.04 0.85", "O 113 (Ga3) 2.43 0.48 0.37", "Ga 58 (4 O) 2.43 -0.11 0.05", "Ga 2 (4 O) 2.54 0.61 0.27", "O 150 (Ga3) 2.56 0.34 0.63", "O 145 (Ga3) 2.65 -0.45 0.00", "O 73 (Ga3) 2.65 -0.27 0.38", "O 157 (Ga3) 2.65 0.80 0.45", "O 105 (Ga3) 2.72 0.30 0.08", "O 148 (Ga3) 2.73 -0.10 0.06", "O 156 (Ga3) 2.80 0.01 -0.25", "Ga 55 (5 O) 2.81 -0.04 0.17", "O 143 (Ga4) 2.88 0.82 0.02", "O 93 (Ga4) 2.92 0.98 0.37", "O 158 (Ga3) 2.93 -0.61 -0.14", "Ga 13 (4 O) 3.03 -0.14 0.02", "Ga 14 (4 O) 3.07 0.78 0.26", "O 124 (Ga3) 3.11 0.39 0.26", "Ga 11 (4 O) 3.23 0.00 0.04", "Ga 57 (4 O) 3.34 0.08 0.26", "O 109 (Ga3) 3.35 0.10 -0.05", "O 95 (Ga3) 3.38 -0.06 -0.08", "Ga 0 (5 O) 3.45 0.04 0.16", "Ga 24 (5 O) 3.48 -0.18 -0.01", "Ga 35 (4 O) 3.54 0.35 -0.02", "O 77 (Ga3) 3.55 0.44 0.18", "O 144 (Ga3) 3.56 1.15 0.29", "O 86 (Ga3) 3.63 0.54 0.16", "O 168 (Ga3) 3.70 -0.26 -0.04", "O 135 (Ga3) 3.74 0.44 -0.08", "Ga 37 (5 O) 3.81 -0.33 -0.13", "Ga 17 (4 O) 3.81 -0.27 -0.09", "O 154 (Ga3) 3.88 -0.12 -0.09", "O 171 (Ga3) 3.94 0.27 0.11", "Ga 23 (5 O) 3.94 0.85 -0.07"]}, "initial-state_shifts_in_r²SCAN_of_the_cell's_106_O_other_than_a_hydroxyl's": {"mean_change_from_the_perfect_film_of_the_22_within_4_Å_eV": 0.14, "greatest_eV": {"here": 1.15, "at_the_same_sites_in_the_perfect_film": 0.86}, "number_over_+0.8_eV": {"here": 4, "at_the_same_sites_in_the_perfect_film": 2}}, "rough_addition_to_the_shifts_beside_the_defect_if_it_were_alone,_with_no_background_or_free_carriers,_as_a_point_charge_in_the_film's_calculated_static_permittivity_eV": 0.47, "mean_seconds_for_one_hole_on_16_vCPUs,_with_the_last_two_starting_from_r²SCAN's_orbitals": {"the start in PBEsol": 242, "r²SCAN": 315, "LAK": 322, "HSE06": 2372}, "run_times": ["r²SCAN ground state, with core levels and field gradients, in VASP, 2 runs (180 to 181 atoms): 594 to 864 s each on 16 vCPUs (AMD EPYC).", "single points with a core hole in r²SCAN, then LAK, then HSE06, in VASP, 2 runs (181 atoms): 3,177 to 3,330 s each on 16 vCPUs (Intel Xeon).", "LAK ground state, with core levels and field gradients, in VASP (181 atoms): 1,299 s on 16 vCPUs (Intel Xeon).", "HSE06 ground state, with core levels and field gradients, in VASP (181 atoms): 3,083 s on 16 vCPUs (AMD EPYC)."]}